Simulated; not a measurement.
{"formula": "Ba2Zn3As2O2", "space_group": "I4/mmm", "property": "Seebeck coefficient against doping and temperature", "of": {"carriers": "electrons"}, "method": {"name": "Boltzmann equation at a constant relaxation time, on r²SCAN's bands with spin–orbit coupling", "program": "The DFT code and BoltzTraP2 26.3.1", "known_error": "In our tests on 18 doped crystals with gaps under 1 eV in r²SCAN, it missed 76 measured coefficients by 24 μV/K in the median, and nine in ten by under 100. Our checks add no k-points between the lines that a note describes, so a value can occasionally be off by several times what they show, above all where many bands cross near an edge, as in a supercell."}, "notes": ["The undoped values hang on the gap, and the coefficient above all on the assumption that electrons and holes have the same relaxation time. At 300 K they hold only for a perfect crystal, since a real one's defects can outnumber so few carriers.", "Each mass is that of one parabolic band with as many electrons and the same conductivity or Seebeck coefficient. Those are of the electrons alone, and count the undoped crystal's own among them.", "The values without an axis are for grains of all orientations side by side.", "While one sign of carrier conducts, the coefficient depends on how the relaxation time changes with energy, and not on its length. The second set of values has scattering in proportion to the density of states, which in doped crystals missed measurements by more, nearly always falling short, and sometimes had the wrong sign.", "The highest power factor is sought among the dopings of 10¹⁷ to 10²¹ per cm³ that give the coefficient the carriers' own sign, and leave the Fermi level within 0.5 eV of the gap.", "Doping only moves the Fermi level in the static crystal's bands, which is crude at 10²¹ per cm³. Phonon drag and polarons are left out, and whether the crystal can be so doped or so heated isn't calculated.", "The remaining notes are on the crystal's structure and ground state.", "The gap of an oxide of Zn, Cd, In or tetravalent Sn in r²SCAN is often half the real one."], "caution": "Some of these results are doubtful; see the notes after them.", "values": {"net_doping_per_cm3": [1e+18, 1e+19, 1e+20, 1e+21], "seebeck_coefficient_microvolt_per_K": {"300 K": [-373, -190, -60, null], "600 K": [-459, -277, -107, null], "900 K": [-263, -313, -144, null]}, "seebeck_coefficient_with_scattering_by_density_of_states_microvolt_per_K": {"300 K": [-309, -132, -41, null], "600 K": [-404, -219, -75, null], "900 K": [-335, -267, -104, null]}, "seebeck_coefficient_by_axis_microvolt_per_K": {"a": {"300 K": [-370, -188, -59, null], "600 K": [-457, -275, -106, null], "900 K": [-249, -311, -142, null]}, "c": {"300 K": [-402, -211, null, null], "600 K": [-482, -291, -119, null], "900 K": [-417, -337, -157, null]}}, "conductivity_over_relaxation_time_1e18_per_ohm_m_s": {"300 K": [0.12, 1.2, 11, null], "600 K": [0.12, 1.1, 11, null], "900 K": [0.3, 1.1, 10, null]}, "conductivity_over_relaxation_time_by_axis_1e18_per_ohm_m_s": {"a": {"300 K": [0.17, 1.7, 15, null], "600 K": [0.16, 1.6, 14, null], "900 K": [0.42, 1.5, 14, null]}, "c": {"300 K": [0.027, 0.3, null, null], "600 K": [0.031, 0.31, 3.1, null], "900 K": [0.075, 0.32, 3.1, null]}}, "undoped_seebeck_coefficient_microvolt_per_K": {"300 K": -344, "600 K": -247, "900 K": -183}, "undoped_seebeck_coefficient_with_scattering_by_density_of_states_microvolt_per_K": {"300 K": -585, "600 K": -409, "900 K": -319}, "undoped_seebeck_coefficient_by_axis_microvolt_per_K": {"a": {"300 K": -329, "600 K": -229, "900 K": -164}, "c": {"300 K": -565, "600 K": -483, "900 K": -406}}, "undoped_conductivity_over_relaxation_time_1e18_per_ohm_m_s": {"300 K": 3.4e-05, "600 K": 0.022, "900 K": 0.26}, "undoped_conductivity_over_relaxation_time_by_axis_1e18_per_ohm_m_s": {"a": {"300 K": 4.8e-05, "600 K": 0.031, "900 K": 0.36}, "c": {"300 K": 6.6e-06, "600 K": 0.0049, "900 K": 0.059}}, "undoped_carriers_of_each_sign_per_cm3": {"300 K": 180000000000000.0, "600 K": 1.4e+17, "900 K": 1.7e+18}, "fermi_level_above_the_conduction_band_bottom_eV": {"300 K": [-0.04, 0.03, 0.18, null], "600 K": [-0.15, -0.02, 0.17, null], "900 K": [-0.21, -0.09, 0.14, null]}, "conductivity_mass_in_electron_masses": {"300 K": [0.23, 0.23, 0.26, null], "600 K": [0.24, 0.25, 0.27, null], "900 K": [0.26, 0.26, 0.28, null]}, "seebeck_mass_in_electron_masses": {"300 K": [0.39, 0.41, 0.44, null], "600 K": [0.42, 0.42, 0.42, null], "900 K": [0.42, 0.42, 0.41, null]}, "highest_power_factor_over_relaxation_time_1e10_W_per_m_K2_s": {"300 K": 5.0, "600 K": 13, "900 K": 21}, "doping_at_that_power_factor_per_cm3": {"300 K": 3e+19, "600 K": 6e+19, "900 K": 8e+19}, "seebeck_coefficient_at_that_power_factor_microvolt_per_K": {"300 K": -116, "600 K": -145, "900 K": -157}, "gap_of_these_bands_eV": 0.55}, "structure": {"cell": {"a": 4.168, "c": 19.912}, "sites": [["Ba", "4e", 0, 0, 0.4113], ["Zn", "2a", 0, 0, 0], ["Zn", "4d", 0, 0.5, 0.25], ["As", "4e", 0, 0, 0.1752], ["O", "4c", 0, 0.5, 0]], "relaxed_in": "r²SCAN", "starting_structure": "a calculated one from the Materials Project"}, "ground_state": {"method": "r²SCAN", "program": "dft", "energy_above_hull_meV_per_atom": 6, "magnetic_order": "none"}, "notes_on_the_results": {"notes": ["The undoped crystal's own electrons and holes change the coefficient by 10 μV/K or more up to 10¹⁸ per cm³ at 600 K and up to 10¹⁹ at 900 K, and the second set's often at heavier doping and lower temperature too. Those values hang on the gap, and on giving electrons and holes the same relaxation time. r²SCAN usually makes a gap too narrow. HSE06 gives these bands a gap of 0.96 eV.", "The bands have a gap of 0.55 eV, against a gap of 0.65 eV without spin–orbit coupling.", "Within 0.3 eV of their bottom, the conduction bands have minima at the zone-boundary point k = (0, 0, 1) (one valley) and at Γ (one valley, 0.04 eV higher). Here k is in the reciprocal axes of the conventional cell. Valleys with a barrier of under 15 meV between them count as one. Where two bands cross, the interpolation can make the crossing look like a valley.", "The sums count the calculated bands' states within 1.2 eV of the band edges, with BoltzTraP2's limit on the Fermi function's argument (fd._FD_XMAX) set to 60. For the second set, our script finds the mean squared velocity at each energy in bins of 0.005 meV, on up to eight randomly shifted k-meshes.", "BoltzTraP2 interpolated the bands from 239 k-points that symmetry leaves distinct, and misses further points near the edges by about 1 meV. The crystal's lattice planes lie up to 10.0 Å apart, so each k-point near a band edge was put on a line of 12 across the zone, at right angles to those planes. As a check, the sums were repeated with lines of half as many, and with a Fourier series that is smoother from one line to the next, each time with other random shifts. That changes the given tables of Seebeck coefficients and conductivities by 5% or less, with a coefficient's size taken as at least 86 μV/K and at most 500. Any that it changes by over 5%, or doesn't give, is null, as is an axis's coefficient wherever its conductivity is. So is any mass or power factor that rests on one, or itself changes by over 10%, or whose best doping isn't settled.", "A Seebeck coefficient is also null where the Fermi level would lie over 0.5 eV beyond the gap, which wasn't calculated."]}, "run_times": {"this_property": ["r²SCAN+SOC single point with band energies, 4 runs (9 atoms, 100 k-points): from 9 s (bands at 18 k-points) to 16 s (bands at 58 k-points) on 16 vCPUs (AMD EPYC), summing to 51 s.", "r²SCAN+SOC single point with band energies (9 atoms, 100 k-points, bands at 100 k-points): 2.1 min on 4 vCPUs (Intel Xeon).", "BoltzTraP2, band interpolation and Boltzmann transport, 3 runs (9 atoms, 5 bands): from 16 s to 24 s (both of those: 239 irreducible k-points) on 4 vCPUs (AMD EPYC), summing to 62 s.", "BoltzTraP2, band interpolation and search for valleys (9 atoms, 5 bands, 145 irreducible k-points): 7 s on 4 vCPUs (AMD EPYC).", "Together these used 27 vCPU-minutes."]}}